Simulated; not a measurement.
{"series": "Capture at the levels of Ga_Al–Y_Al in α-Al₂O₃", "what_changes": "the charge", "about": "These values are gathered from the members' own records, and the series may have further members that aren't given here. A pair of members is compared in the methods that have both. The methods disagree on it if two put it in opposite orders, each by more than any stated margin, and it's otherwise too close to tell if one is within that margin. Signs are counted likewise. A percentage is null where the mean size is within the margin. Agreement between methods doesn't show that they're right.", "quantities": [{"quantity": "the level above the valence band, in eV", "methods_and_checks": ["DFT, in supercells of 120 to 224 sites, with the screened hybrid HSE06, r²SCAN with 1/ε∞ of exact exchange (DD-r²SCAN), the middle-range hybrid HISS and plain r²SCAN. Each has its own band edges and its own curves, along the line between the two charges' minima. A small v is a vacancy. HSE06's levels passed their lab check, missing 55 measured ones, mostly in Si, Ge and GaN, by 0.13 eV on average (10% of the gap), while HISS's and r²SCAN's failed it. HSE06's differences within a host missed by 0.14 eV, nearly their own mean size, its only three in oxides were about 0.4 eV too shallow, and no gate oxide or silicon nitride was checked."], "members": [{"member": "(+1/0)", "note": "Its own record has further notes. It's outside the gap in r²SCAN.", "HSE06": 0.53, "DD-r²SCAN": 1.54, "r²SCAN": -0.03}, {"member": "(0/-1)", "note": "-1 is never the stable charge. Its own record has further notes.", "HSE06": 7.62, "DD-r²SCAN": 8.79, "HISS": 8.39, "r²SCAN": 6.79}, {"member": "(-1/-2)", "note": "-1 is never the stable charge.", "HSE06": 6.92, "DD-r²SCAN": 8.15, "HISS": 7.67, "r²SCAN": 6.14}]}, {"quantity": "the mean of the two charges' relaxation energies, in eV", "methods_and_checks": ["DFT, in supercells of 120 to 224 sites, with the screened hybrid HSE06, r²SCAN with 1/ε∞ of exact exchange (DD-r²SCAN), the middle-range hybrid HISS and plain r²SCAN. Each has its own band edges and its own curves, along the line between the two charges' minima. A small v is a vacancy. These missed their lab check: 20 in HSE06, mostly in GaN, were too large by 0.17 eV on average (53% of their mean), as an offset and not a factor, though changes within a host were good to 28%."], "members": [{"member": "(+1/0)", "note": "Its own record has further notes. HSE06's and r²SCAN's rest on an extended curve.", "HSE06": 1.36, "DD-r²SCAN": 1.67, "HISS": 1.64, "r²SCAN": 0.92}, {"member": "(0/-1)", "note": "-1 is never the stable charge. Its own record has further notes. HSE06's, DD-r²SCAN's, HISS's and r²SCAN's rest on an extended curve.", "HSE06": 2.08, "DD-r²SCAN": 2.43, "HISS": 2.28, "r²SCAN": 2.0}, {"member": "(-1/-2)", "note": "-1 is never the stable charge.", "HSE06": 1.56, "DD-r²SCAN": 1.66, "HISS": 1.68, "r²SCAN": 1.5}], "agreement": {"margin": 0.03, "all methods": {"on_each_member's_sign": {"agree": 3, "disagree": 0}, "on_each_pair's_order": {"agree": 2, "disagree": 0}}, "DD-r²SCAN against HSE06": {"on_each_member's_sign": {"agree": 3, "disagree": 0}, "on_each_pair's_order": {"agree": 2, "disagree": 0}, "mean_difference": 0.253, "mean_absolute_difference_as_percent_of_the_mean_size": 15.2, "mean_absolute_difference_in_changes_between_members_as_percent_of_their_mean_size": 34.7}, "HISS against HSE06": {"on_each_member's_sign": {"agree": 3, "disagree": 0}, "on_each_pair's_order": {"agree": 3, "disagree": 0}, "mean_difference": 0.2, "mean_absolute_difference_as_percent_of_the_mean_size": 12.0, "mean_absolute_difference_in_changes_between_members_as_percent_of_their_mean_size": 22.2}, "r²SCAN against HSE06": {"on_each_member's_sign": {"agree": 3, "disagree": 0}, "on_each_pair's_order": {"agree": 3, "disagree": 0}, "mean_difference": -0.193, "mean_absolute_difference_as_percent_of_the_mean_size": 11.6, "mean_absolute_difference_in_changes_between_members_as_percent_of_their_mean_size": 52.8}}}, {"quantity": "the classical barrier to capturing an electron, in eV, where the level is in the gap and the curves give one under 2.5", "methods_and_checks": ["DFT, in supercells of 120 to 224 sites, with the screened hybrid HSE06, r²SCAN with 1/ε∞ of exact exchange (DD-r²SCAN), the middle-range hybrid HISS and plain r²SCAN. Each has its own band edges and its own curves, along the line between the two charges' minima. A small v is a vacancy. These missed their lab check: half of 16 in HSE06 were 0.12 to 2.3 eV where the measured activation energy is under 0.09, so a high one doesn't show that the real capture is slow."], "members": [{"member": "(+1/0)", "note": "Its own record has further notes. HSE06's is over 2.5."}, {"member": "(0/-1)", "note": "-1 is never the stable charge. Its own record has further notes. HSE06's, DD-r²SCAN's and r²SCAN's rest on an extended curve."}, {"member": "(-1/-2)", "note": "-1 is never the stable charge.", "HSE06": 0.02, "DD-r²SCAN": 0.02, "HISS": 0.0, "r²SCAN": 0.04}]}]}